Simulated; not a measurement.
{"formula": "Li2TaO3", "space_group": "C2/m", "property": "relaxed structure and formation energy", "method": {"name": "r²SCAN", "program": "dft", "known_error": "On oxides and halides in our tests, it missed measured formation enthalpies by 0.07 eV per atom and volumes by 1% on average. Its competing phases and elements may have used any of our builds. Put on one zero, their energies agreed within 0.13 meV per atom in nine of ten, but about one magnetic run in fifty ended in another state."}, "notes": ["A learned potential took the relaxation's first steps, and DFT finished it. No distortion of lower symmetry was looked for, except any that an order of spins or orbitals brings, so the crystal may be unstable against one.", "The values with spin–orbit coupling rest on a further run, with no atom moved. All the others leave it out.", "The hull is built from a list of measured and predicted phases of these elements, in the same method. Most of those were relaxed by a learned potential and then loosely by DFT, which in a few left the potential's cell as it was.", "In our tests the cohesive energies of 22 transition metals missed by 0.4 eV per atom on average, and a compound carries its elements' errors in proportion.", "A label such as Li1 counts that element's sites, in the structure's order.", "The formation energy is relative to bcc Li, bcc Ta and O₂ molecules.", "Our list of phases has no other structure of this formula, so none was compared."], "caution": "Some of these results are doubtful; see the notes after them.", "structure": {"cell": {"a": 5.231, "b": 8.78, "c": 5.247, "beta": 108.02}, "sites": [["Li", "2a", 0, 0, 0], ["Li", "2d", 0, 0.5, 0.5], ["Li", "4g", 0, 0.3443, 0], ["Ta", "4h", 0, 0.15, 0.5], ["O", "4i", 0.2545, 0, 0.765], ["O", "8j", 0.2365, 0.1743, 0.274]], "relaxed_in": "r²SCAN", "before_relaxation": {"source": "a calculated one from the Alexandria database", "space_group": "C2/m", "cell": {"a": 5.284, "b": 8.885, "c": 5.315, "beta": 107.94}, "sites": [["Li", "2a", 0, 0, 0], ["Li", "2d", 0, 0.5, 0.5], ["Li", "4g", 0, 0.343, 0], ["Ta", "4h", 0, 0.1501, 0.5], ["O", "4i", 0.253, 0, 0.7633], ["O", "8j", 0.2356, 0.175, 0.2745]]}}, "values": {"formation_energy_eV_per_atom": -2.566, "energy_above_hull_meV_per_atom": 103, "cohesive_energy_eV_per_atom": 5.84, "band_gap_eV": 0.68, "gap_is_direct": false, "least_direct_gap_eV": 1.2, "density_g_per_cm3": 7.04, "volume_Å3_per_atom": 9.55, "magnetic_order": "none", "formation_energy_with_spin_orbit_eV_per_atom": -2.563, "band_gap_with_spin_orbit_eV": 0.68, "least_direct_gap_with_spin_orbit_eV": 1.19, "dimensions_of_bonding": 3, "is_polar": false, "nearest_neighbours_Å": {"Ta–O": 1.97, "Li–O": 2.01}, "neighbours": {"Li1": "6 O (2 at 2.08 and 4 at 2.20 Å) [LiO₆ octahedron, angles 87 to 93°]", "Li2": "6 O (4 at 2.15 and 2 at 2.16 Å) [LiO₆ octahedron]", "Li3": "6 O (2 at 2.01, 2 at 2.17 and 2 at 2.28 Å) [LiO₆ octahedron, uneven bonds, angles 82 to 95°]", "Ta": "6 O (2 at 1.97, 2 at 2.07 and 2 at 2.16 Å) and 1 Ta at 2.63 Å [TaO₆ octahedron, angles 81 to 101°]", "O1": "4 Li (2 at 2.01, 1 at 2.08 and 1 at 2.16 Å) and 2 Ta at 2.07 Å", "O2": "2 Ta at 1.97 and 2.16 Å and 4 Li at 2.15 to 2.28 Å"}, "shortest_distances_of_other_pairs_Å": {"Li–Li": 2.73, "Li–Ta": 2.93}, "lowest_mixture_of_other_formulas": [{"formula": "Li3TaO4", "space_group": "C2/c", "share_of_atoms": 0.667, "formation_energy_eV_per_atom": -2.71, "structure_is_from": "the Materials Project"}, {"formula": "LiTaO2", "space_group": "P6_3/mmc", "share_of_atoms": 0.333, "formation_energy_eV_per_atom": -2.586, "structure_is_by_analogy": true}], "energy_above_that_mixture_meV_per_atom": 103}, "notes_on_the_results": {"notes": ["With a gap as narrow as this crystal's, r²SCAN can put the wrong valley lowest, as it does in Ge.", "Through their 6 O, Li1 and Li3 each share edges with 8 Li and 4 Ta, and corners with 2 Li (Li–O–Li 171 to 177°) and 4 Ta. Through its 6 O, Li2 shares edges with 6 Li and 6 Ta, and corners with 6 Li (Li–O–Li 171 to 177°). Through its 6 O, Ta shares edges with 9 Li and 3 Ta, and corners with 6 Li.", "No lower state came from starting with parallel or opposed spins.", "The band gap is indirect, from the zone-boundary point k = (0, 0, 0.5) to the zone-boundary point k = (0.5, 0.5, −0.5). The least direct gap lies at a point near k = (0.4, 0.47, −0.6). Here k is in the reciprocal axes of the conventional cell.", "At its size, the gap in r²SCAN is typically 20 to 40% too narrow, by our tests, and can be under half the real one."]}, "run_times": {"relaxation_and_ground_state": ["The learned potential PET-MAD, first guess at the structure, which DFT may not use (12 atoms): 16 s on 4 vCPUs (AMD EPYC).", "r²SCAN single point, 6 runs (12 atoms): from 6 s (96 k-points, light settings) to 15 s (336 k-points) on 4 vCPUs (AMD EPYC), summing to 73 s.", "r²SCAN relaxation (12 atoms, 180 k-points, 10 steps): 10 s on 16 vCPUs (AMD EPYC).", "r²SCAN single point with band energies (12 atoms, 192 k-points, bands at 302 k-points): 13 s on 16 vCPUs (AMD EPYC).", "r²SCAN single point with band energies, 2 runs (12 atoms, 192 k-points): 13 s (bands at 30 k-points) and 14 s (bands at 52 k-points) on 4 vCPUs (AMD EPYC).", "r²SCAN+SOC single point with band energies (12 atoms, 96 k-points, bands at 13 k-points): 8 s on 16 vCPUs (AMD EPYC).", "Together these used 16 vCPU-minutes."]}}